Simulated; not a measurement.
{"film": "amorphous SnO₂", "defect": "an oxygen vacancy", "series": "Oxygen vacancies in amorphous SnO₂, from site to site", "method": "Plane-wave PAW DFT in our DFT code, at the one k-point (¼, ¼, ¼) and at the film's own fixed lattice. r²SCAN found the structures, with the middle of a smooth cutoff at 330 eV in the searches and then at 540 eV. HSE06, DD-PBE0 and HISS are single points at those structures, at 510 eV. DD-PBE0 has 1/ε∞ = 0.259 of exact exchange, by the film's calculated ε∞, and HISS is a double range-separated hybrid. An even number of electrons was relaxed without spin, and then tested for a lower magnetic state in r²SCAN, but in the hybrids only at saddles with a narrow gap. \"HSE06, relaxed\" is no single point, but has each structure converged again in HSE06. At each charge DFT relaxed starting structures about the site, and for a full shell that stayed there a learned potential proposed more. The lowest form at the site was taken, which needn't be the lowest in the cell. Where hops were searched, it then settled, step by step, into any lower minimum that it reaches with its electrons kept, either over less than 0.2 eV or, if that minimum is no hop away, by a way no higher than its lowest hop. Values are for the settled form unless they say otherwise. A vacancy lies at that O site of the perfect film which is left over when all O are matched to those by the least movement, so it can move while trapped electrons stay on some of the same metals. An ionised one often settles at another site, and its main level then includes that move. Annealing, which wasn't done, would let an ionised one find lower sites and the glass close up further about it, and so raise its levels. Where no other start held two electrons, some moved metals or an O by 1 to 3 Å to make room for them, and how fast such a form arises is unknown. A formation energy has the Fermi level at the conduction edge, counts O from ½O₂ and H from ½H₂ at rest, and has Kumagai and Oba's correction for a charge's images. A level (q/q′) is the Fermi level at which those charges tie. Levels are counted from the same method's conduction edge in the perfect cell, with its atoms at rest, so a negative one is in the gap and a positive one in the band. That edge is at Γ, from a 2×2×2 mesh. Electrons that spread over more than a quarter of the atoms are the band's, and give no value. Atoms' shares and charges, lengths and harmonic wavenumbers are r²SCAN's. A free energy adds the ideal gas and three modes for each atom that comes or goes, and no other change in the film's vibrations or edges. To see whether the glass itself had relaxed, each full shell's form was undone, with any missing O put back in the best of up to 25 holes. A form one hop away wasn't, and may include such a gain. It's the end of one of the lowest few hops, and others may end lower. A metal counts as bonded to O and to H within 2.6 and 2.35 Å for Sn. A bond to O is broken or made if it passes that by 0.15 Å on both sides. Coordinates are in Å from the O, the vacant site, the H or the middle of two H.", "film's_making": "The film is modelled by 6 cubic and periodic cells of 156 atoms, with no surface and no hydrogen of their own. They're fully oxidised (Sn at +4), so no cation dopes them, and they have no carriers. A learned potential cooled each from a melt, at 30 K/ps from 1,900 to 700 K, at no pressure. r²SCAN relaxed the cells to zero pressure, though a cube keeps a shear stress, mostly of 1 to 2 GPa, and aged them: it put a vacancy (neutral, and +2) or a proton at each O, or a hydride beside each metal atom, relaxed, undid that and relaxed again, and kept forms that were over 0.04 eV lower with no O–O or metal–metal bond. A wider search can still find lower ones. A sputtered or ALD film isn't made so, and its structure may differ.", "known_errors": "A random sample of defects was repeated, across some tens of amorphous oxides of In or Sn with various other cations. At the same structures, 34 r²SCAN levels differed in VASP by 0.03 eV, and 70 formation energies by 0.05 (root mean squares; 2 and 4% of the gap). From each method's conduction edge, 136 levels lay on average 0.53 eV higher in r²SCAN than in the RPA with G₀W₀'s edge, and 0.38 higher in HSE06 (20 and 14% of G₀W₀'s gap). DD-PBE0's and HISS's differed from the RPA's by 2 and 4% of it (root mean squares), though their gaps are 19 and 23% wider. None of those was a one-electron level, or that of a hydroxyl's own search. The following tests are of the same methods in amorphous In–Ga–Zn oxides, and not in this film. At 34 sites r²SCAN's search was repeated with twice the effort and another seed. Of their 60 forms, 49 kept their energy within 0.05 eV. Seven came out lower, by up to 0.4 eV (about 30% of r²SCAN's gap), and four higher, by up to 0.75. Forms in five compositions were relaxed again in cells eight times as large, in r²SCAN at the lower cutoff and with no new search. Some bare vacancies then gave their electrons to the band, and fell by 0.4 to 1.5 eV (30% of r²SCAN's gap or more), so the small cell can hold forms that a film wouldn't. They were all three neutral ones whose filled level lay within 0.3 eV of the conduction edge, three of 13 from there to 0.7, and seven of nine at +1 within 0.6, but none of 13 deeper forms. With electrons kept at the defect, 39 levels moved by 0.05 eV (root mean square; 4% of that gap), and 81 formation energies by 0.06, but 20 others, in which more than five atoms move over 0.5 Å, by 0.18 (15%). Where the ionised vacancy barely stays at its site, how far it settles depends on the search. ", "lab_check": "Nothing that this method gives for defects in this film has been checked against measurements. Against six measured amorphous oxides with Sn or Mg, HSE06's gaps were on average 31% too narrow, and HISS's and DD-PBE0's 12 and 15% off (root mean squares). What follows is of the same method in oxides of In, Ga and Zn alone. We found no measured thermodynamic level or formation energy of this defect in an amorphous film, so those and their trends with composition are unchecked. In crystalline ZnO, each method makes the vacancy deep, with no stable +1 charge, as is observed. Its filled level's depth there was 32% (1.0 eV) less than its absorption peak's energy in HSE06, which misses our bar of 0.8 eV, and 9 to 11% less in DD-PBE0 and HISS. With no bar set, 53 neutral vacancies' filled levels in amorphous InGaZnO₄ were compared with the mean optical depths of states in two sorts of transistor, which were put down to vacancies only by comparison with DFT. On average HSE06's were 17 and 31% too shallow, DD-PBE0's 36 and 13% too deep, and HISS's within 15%. HSE06's gap of amorphous InGaZnO₄ is 21% under measured ones, and DD-PBE0's and HISS's are 8 to 9% over.", "cell": {"atoms": "Sn52 O104", "side_Å": 12.71, "film's_density_g/cm³": 6.41}, "site": "cell 3, site 96 (Sn2), an O that was chosen at random, apart from its cell's others", "that_O_in_the_perfect_film": {"its_metals_(and_how_many_O_each_has)": "Sn at 1.90 Å (5 O), Sn at 1.94 Å (5 O)", "Bader_charge_e": -1.27, "electron's_potential_energy_over_the_mean_at_O_eV": 0.63, "atoms_within_3.5_Å_xyz": "O 0.00 0.00 0.00; Sn 0.80 1.65 0.51; Sn 0.15 -1.56 -1.14; O -2.71 0.18 0.73; O 0.25 -2.76 0.49; O -0.98 2.48 0.92; O -1.84 -1.87 -1.30; O 1.03 -0.73 -2.68; O -0.27 -1.00 2.83; O 2.72 1.28 -0.09; O 1.67 1.34 2.27; O -1.21 1.21 -2.83; Sn -2.17 -0.87 2.50"}, "cell's_gap_eV": {"r²SCAN": 1.1, "HSE06": 2.09, "DD-PBE0": 2.88, "HISS": 3.09, "HSE06, relaxed": 2.17}, "calculated_static_permittivity_in_the_correction": 13.4, "charges": [{"charge": "+2", "starting_structures": "21, of which 21 went to another place or bonding", "has_settled_at_another_O_site": {"its_metals_(and_how_many_O_each_has)": "Sn at 2.03 Å (6 O), Sn at 2.22 Å (6 O), Sn at 2.28 Å (6 O), Sn at 2.50 Å (6 O)", "Bader_charge_e": -1.29, "electron's_potential_energy_over_the_mean_at_O_eV": -0.17}, "from_the_chosen_site_Å": 6.9, "film's_change": {"furthest_move": "O by 2.78 Å", "move_over_0.5_Å": "5 O", "bonds_broken": "5 Sn–O", "bonds_made": "6 Sn–O"}, "atoms_within_3.5_Å_xyz": "O 0.09 -1.29 -0.53; Sn 0.46 0.39 -1.81; O 0.05 0.53 2.14; O 0.28 2.26 -0.90; Sn -1.95 -1.28 -0.80; O -1.56 0.44 -1.95; Sn 0.95 -1.38 1.91; Sn 0.07 2.28 1.14; O -2.84 0.07 0.33; O 2.59 -0.77 1.01; O 2.53 0.29 -1.77; O 2.26 2.12 0.78; O -0.71 -2.53 1.90; O 0.45 -1.18 -3.09; O -1.87 2.42 1.49", "formation_energy_eV": {"r²SCAN": 1.74, "HSE06": 1.84, "DD-PBE0": 2.56, "HISS": 2.98, "HSE06, relaxed": 1.92}, "of_which_the_images'_correction_in_r²SCAN_eV": 0.39}, {"charge": "+1", "starting_structures": "4, of which 1 gave electrons to the conduction band", "trapped_electrons": {"of_the_highest_filled_level": "Sn with 4 O has 32% (and gains 0.54 e)"}, "film's_change": {"furthest_move": "O by 0.86 Å", "move_over_0.5_Å": "1 O"}, "trapped_electrons'_Kohn–Sham_level_eV": {"r²SCAN": -0.49, "HSE06": -0.97, "DD-PBE0": -1.7, "HISS": -1.56, "HSE06, relaxed": -1.05}, "formation_energy_eV": {"r²SCAN": 2.66, "HSE06": 2.66, "DD-PBE0": 3.04, "HISS": 3.48, "HSE06, relaxed": 2.7}, "of_which_the_images'_correction_in_r²SCAN_eV": 0.11}, {"charge": "0", "starting_structures": "27, of which 4 gave electrons to the conduction band", "trapped_electrons": {"of_the_highest_filled_level": "Sn with 4 O has 12% (and gains 0.57 e), Sn with 3 O has 11% (and gains 0.64 e)", "closest_of_those_metals": "Sn–Sn at 2.85 Å, against 3.67 in the perfect film"}, "film's_change": {"furthest_move": "Sn by 1.17 Å", "move_over_0.5_Å": "2 Sn and 1 O", "bonds_broken": "3 Sn–O", "bonds_made": "3 Sn–O"}, "atoms_within_3.5_Å_xyz": "Sn -0.21 -0.88 -0.74; Sn 0.75 1.51 0.48; O 0.08 -2.43 0.58; O -2.55 0.19 0.31; O 0.80 -0.70 -2.45; O -0.99 2.42 0.92; O -1.86 -1.81 -1.40; O 2.72 1.24 -0.12; O 1.63 1.27 2.26; O -1.18 1.23 -2.72; O -0.43 -1.16 3.08", "trapped_electrons'_Kohn–Sham_level_eV": {"r²SCAN": -1.11, "HSE06": -1.8, "DD-PBE0": -2.55, "HISS": -2.52, "HSE06, relaxed": -1.85}, "formation_energy_eV": {"r²SCAN": 2.27, "HSE06": 2.01, "DD-PBE0": 2.03, "HISS": 2.3, "HSE06, relaxed": 1.99}}], "level_(+2/0)_from_the_conduction_edge_eV": {"r²SCAN": 0.27, "HSE06": 0.08, "DD-PBE0": -0.26, "HISS": -0.34, "HSE06, relaxed": 0.04}, "stable_charge_at_the_conduction_edge,_before_any_hop": {"r²SCAN": "+2", "HSE06": "+2", "DD-PBE0": "0", "HISS": "0", "HSE06, relaxed": "+2"}, "those_methods_agree_on_it": false, "levels_with_every_charge_at_the_chosen_site_eV": {"(+1/0)": {"r²SCAN": -0.39, "HSE06": -0.65, "DD-PBE0": -1.01, "HISS": -1.18, "HSE06, relaxed": -0.7}}, "notes": ["At charge +1, in r²SCAN, the highest filled level lies over the conduction edge or within 0.6 eV of it, so in a larger cell the band may take its electrons.", "At charge 0, the film doesn't go back once the defect is undone, but in r²SCAN stays 0.18 eV over where it began."], "note_on_the_runs": "A run of rough relaxations has up to four, with the time of all and the steps of the longest.", "run_times": ["rough r²SCAN relaxations of a search, in our DFT code, 29 runs (155 to 156 atoms): 48 to 3,120 s each on 4 vCPUs (AMD EPYC, AMD EPYC 9755, Intel Xeon).", "relaxations with a learned potential, and not DFT (155 atoms): 7 s on one shared H100.", "r²SCAN relaxation and single point, in our DFT code, 6 runs (155 to 156 atoms): 171 to 480 s each on 8 vCPUs (AMD EPYC, Intel Xeon).", "single points in HSE06, DD-PBE0, HISS, with the search for lower states, in our DFT code, 4 runs (155 to 156 atoms): 34 to 138 s each on one H100.", "HSE06 relaxation and single point, in our DFT code, 4 runs (155 to 156 atoms): 19 to 56 s each on one H100.", "the molecule O₂ in each method, in our DFT code (2 atoms): 82 s on one H200.", "r²SCAN force constants by finite differences, in our DFT code (156 atoms): 314 s on 8 vCPUs (AMD EPYC 9755).", "single points in r²SCAN, HSE06, DD-PBE0, HISS, with the search for lower states, in our DFT code (156 atoms): 111 s on one H100.", "single points in HSE06, with the search for lower states, in our DFT code (156 atoms): 38 s on one H100."]}